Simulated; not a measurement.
{"film": "amorphous In–Ga–Sn oxide (In:Ga:Sn = 4:1:1)", "defect": "an oxygen vacancy", "series": "Oxygen vacancies in amorphous In–Ga–Sn oxide (In:Ga:Sn = 4:1:1), from site to site", "method": "Plane-wave PAW DFT in our DFT code, at the one k-point (¼, ¼, ¼) and at the film's own fixed lattice. r²SCAN found the structures, with the middle of a smooth cutoff at 330 eV in the searches and then at 540 eV. HSE06, DD-PBE0 and HISS are single points at those structures, at 510 eV. DD-PBE0 has 1/ε∞ = 0.254 of exact exchange, by the film's calculated ε∞, and HISS is a double range-separated hybrid. An even number of electrons was relaxed without spin, and then tested for a lower magnetic state in r²SCAN, but in the hybrids only at saddles with a narrow gap. \"HSE06, relaxed\" is no single point, but has each structure converged again in HSE06. At each charge DFT relaxed starting structures about the site, and for a full shell that stayed there a learned potential proposed more. The lowest form at the site was taken, which needn't be the lowest in the cell. Where hops were searched, it then settled, step by step, into any lower minimum that it reaches with its electrons kept, either over less than 0.2 eV or, if that minimum is no hop away, by a way no higher than its lowest hop. Values are for the settled form unless they say otherwise. A vacancy lies at that O site of the perfect film which is left over when all O are matched to those by the least movement, so it can move while trapped electrons stay on some of the same metals. An ionised one often settles at another site, and its main level then includes that move. Annealing, which wasn't done, would let an ionised one find lower sites and the glass close up further about it, and so raise its levels. Where no other start held two electrons, some moved metals or an O by 1 to 3 Å to make room for them, and how fast such a form arises is unknown. A formation energy has the Fermi level at the conduction edge, counts O from ½O₂ and H from ½H₂ at rest, and has Kumagai and Oba's correction for a charge's images. A level (q/q′) is the Fermi level at which those charges tie. Levels are counted from the same method's conduction edge in the perfect cell, with its atoms at rest, so a negative one is in the gap and a positive one in the band. That edge is at Γ, from a 2×2×2 mesh. Electrons that spread over more than a quarter of the atoms are the band's, and give no value. Atoms' shares and charges, lengths and harmonic wavenumbers are r²SCAN's. A free energy adds the ideal gas and three modes for each atom that comes or goes, and no other change in the film's vibrations or edges. To see whether the glass itself had relaxed, each full shell's form was undone, with any missing O put back in the best of up to 25 holes. A form one hop away wasn't, and may include such a gain. It's the end of one of the lowest few hops, and others may end lower. A metal counts as bonded to O and to H within 2.65 and 2.45 Å for In, 2.35 and 2.2 Å for Ga and 2.6 and 2.35 Å for Sn. A bond to O is broken or made if it passes that by 0.15 Å on both sides. Coordinates are in Å from the O, the vacant site, the H or the middle of two H.", "film's_making": "The film is modelled by 6 cubic and periodic cells of 155 atoms, with no surface and no hydrogen of their own. They're fully oxidised (In at +3, Ga at +3, Sn at +4), so no cation dopes them, and they have no carriers. A learned potential cooled each from a melt, at 30 K/ps from 1,900 to 700 K, at no pressure. Its cations began mixed at random, and cells so small can't show whether they would separate. r²SCAN relaxed the cells to zero pressure, though a cube keeps a shear stress, mostly of 1 to 2 GPa, and aged them: it put a vacancy (neutral, and +2) or a proton at each O, or a hydride beside each metal atom, relaxed, undid that and relaxed again, and kept forms that were over 0.04 eV lower with no O–O or metal–metal bond. A wider search can still find lower ones. A sputtered or ALD film isn't made so, and its structure may differ.", "known_errors": "A random sample of defects was repeated, across some tens of amorphous oxides of In or Sn with various other cations. At the same structures, 34 r²SCAN levels differed in VASP by 0.03 eV, and 70 formation energies by 0.05 (root mean squares; 2 and 4% of the gap). From each method's conduction edge, 136 levels lay on average 0.53 eV higher in r²SCAN than in the RPA with G₀W₀'s edge, and 0.38 higher in HSE06 (20 and 14% of G₀W₀'s gap). DD-PBE0's and HISS's differed from the RPA's by 2 and 4% of it (root mean squares), though their gaps are 19 and 23% wider. None of those was a one-electron level, or that of a hydroxyl's own search. The following tests are of the same methods in amorphous In–Ga–Zn oxides, and not in this film. At 34 sites r²SCAN's search was repeated with twice the effort and another seed. Of their 60 forms, 49 kept their energy within 0.05 eV. Seven came out lower, by up to 0.4 eV (about 30% of r²SCAN's gap), and four higher, by up to 0.75. Forms in five compositions were relaxed again in cells eight times as large, in r²SCAN at the lower cutoff and with no new search. Some bare vacancies then gave their electrons to the band, and fell by 0.4 to 1.5 eV (30% of r²SCAN's gap or more), so the small cell can hold forms that a film wouldn't. They were all three neutral ones whose filled level lay within 0.3 eV of the conduction edge, three of 13 from there to 0.7, and seven of nine at +1 within 0.6, but none of 13 deeper forms. With electrons kept at the defect, 39 levels moved by 0.05 eV (root mean square; 4% of that gap), and 81 formation energies by 0.06, but 20 others, in which more than five atoms move over 0.5 Å, by 0.18 (15%). Where the ionised vacancy barely stays at its site, how far it settles depends on the search. ", "lab_check": "Nothing that this method gives for defects in this film has been checked against measurements. Against six measured amorphous oxides with Sn or Mg, HSE06's gaps were on average 31% too narrow, and HISS's and DD-PBE0's 12 and 15% off (root mean squares). What follows is of the same method in oxides of In, Ga and Zn alone. We found no measured thermodynamic level or formation energy of this defect in an amorphous film, so those and their trends with composition are unchecked. In crystalline ZnO, each method makes the vacancy deep, with no stable +1 charge, as is observed. Its filled level's depth there was 32% (1.0 eV) less than its absorption peak's energy in HSE06, which misses our bar of 0.8 eV, and 9 to 11% less in DD-PBE0 and HISS. With no bar set, 53 neutral vacancies' filled levels in amorphous InGaZnO₄ were compared with the mean optical depths of states in two sorts of transistor, which were put down to vacancies only by comparison with DFT. On average HSE06's were 17 and 31% too shallow, DD-PBE0's 36 and 13% too deep, and HISS's within 15%. HSE06's gap of amorphous InGaZnO₄ is 21% under measured ones, and DD-PBE0's and HISS's are 8 to 9% over.", "cell": {"atoms": "In40 Ga10 Sn10 O95", "side_Å": 12.58, "film's_density_g/cm³": 6.61}, "site": "cell 1, site 62 (In4), an O that was chosen at random, apart from its cell's others", "that_O_in_the_perfect_film": {"its_metals_(and_how_many_O_each_has)": "In at 2.11 Å (5 O), In at 2.20 Å (6 O), In at 2.33 Å (6 O), In at 2.34 Å (6 O)", "Bader_charge_e": -1.29, "electron's_potential_energy_over_the_mean_at_O_eV": 0.28, "atoms_within_3.5_Å_xyz": "O 0.00 0.00 0.00; In -0.45 2.06 0.17; In 0.47 -0.57 -2.07; In 2.25 -0.01 0.59; In -0.74 -1.33 1.79; O 1.65 1.97 0.76; O 1.48 -1.88 1.32; O -1.72 -0.25 -2.19; O -2.61 -0.56 1.17; O 2.52 -0.51 -1.52; O 0.24 -2.65 -1.62; O -2.57 1.78 -0.47; O -1.04 0.40 3.10; Sn -3.25 -0.29 -0.67"}, "cell's_gap_eV": {"r²SCAN": 1.23, "HSE06": 2.22, "DD-PBE0": 2.95, "HISS": 3.2, "HSE06, relaxed": 2.28}, "calculated_static_permittivity_in_the_correction": 15.8, "charges": [{"charge": "+2", "starting_structures": "27, of which 1 went to another place or bonding", "film's_change": {"furthest_move": "O by 0.94 Å", "move_over_0.5_Å": "2 O and 1 In", "bonds_broken": "2 In–O", "bonds_made": "1 In–O"}, "atoms_within_3.5_Å_xyz": "O 0.84 -1.48 0.79; O 1.29 1.80 0.29; In 2.32 -0.01 0.62; In 0.58 -0.67 -2.24; O -1.55 -0.23 -2.05; In -0.67 2.53 0.05; In -0.89 -1.51 2.14; O -2.51 -0.52 1.19; O 2.51 -0.48 -1.51; O -2.56 1.80 -0.46; O 0.22 -2.69 -1.72; Sn -3.21 -0.31 -0.61; O -0.96 0.46 3.15", "formation_energy_eV": {"r²SCAN": 1.92, "HSE06": 1.91, "DD-PBE0": 2.56, "HISS": 2.9, "HSE06, relaxed": 1.97}, "of_which_the_images'_correction_in_r²SCAN_eV": 0.33, "a_lower_form_one_hop_away": {"hop": "the vacancy moves", "barrier_in_r²SCAN_eV": 0.92, "formation_energy_eV": {"r²SCAN": 1.42, "HSE06": 1.55, "DD-PBE0": 2.2, "HISS": 2.69, "HSE06, relaxed": 1.64}}}, {"charge": "+1", "starting_structures": "3, of which 3 gave electrons to the conduction band", "no_form": "r²SCAN found none here, and the hybrids weren't tried."}, {"charge": "0", "starting_structures": "36, of which 25 gave electrons to the conduction band", "trapped_electrons": {"of_the_highest_filled_level": "In with 4 O has 19% (and gains 0.51 e), In with 5 O has 12% (and gains 0.34 e)", "closest_of_those_metals": "In–In at 3.27 Å, against 3.58 in the perfect film"}, "film's_change": {"furthest_move": "O by 0.54 Å", "move_over_0.5_Å": "1 O", "bonds_broken": "1 In–O"}, "atoms_within_3.5_Å_xyz": "In -0.43 2.09 -0.11; In 0.44 -0.38 -2.07; O 1.07 -1.62 1.10; In 2.37 0.00 0.63; O 1.61 1.91 0.67; In -0.92 -1.53 2.12; O -1.77 -0.27 -2.13; O -2.54 -0.54 1.15; O 2.50 -0.46 -1.49; O 0.17 -2.54 -1.59; O -2.66 1.77 -0.49; O -0.99 0.43 3.12; Sn -3.30 -0.27 -0.64; O -0.71 2.90 1.83", "trapped_electrons'_Kohn–Sham_level_eV": {"r²SCAN": 0.1, "HSE06": -0.2, "DD-PBE0": -0.82, "HISS": -0.47, "HSE06, relaxed": -0.51}, "formation_energy_eV": {"r²SCAN": 2.95, "HSE06": 2.74, "DD-PBE0": 2.79, "HISS": 3.29, "HSE06, relaxed": 2.69}}], "level_(+2/0)_from_the_conduction_edge_eV": {"r²SCAN": 0.51, "HSE06": 0.42, "DD-PBE0": 0.12, "HISS": 0.19, "HSE06, relaxed": 0.36}, "that_level_with_the_lower_forms_one_hop_away_eV": {"r²SCAN": 0.76, "HSE06": 0.6, "DD-PBE0": 0.29, "HISS": 0.3, "HSE06, relaxed": 0.53}, "stable_charge_at_the_conduction_edge,_before_any_hop": {"r²SCAN": "+2", "HSE06": "+2", "DD-PBE0": "+2", "HISS": "+2", "HSE06, relaxed": "+2"}, "those_methods_agree_on_it": true, "notes": ["At charge 0, in r²SCAN and HSE06, the highest filled level lies over the conduction edge or within 0.3 eV of it, so in a larger cell the band may take its electrons.", "At charge 0, r²SCAN's search found a way under 0.2 eV high on which it gives electrons to the conduction band."], "note_on_the_runs": "A run of rough relaxations has up to four, with the time of all and the steps of the longest.", "run_times": ["rough r²SCAN relaxations of a search, in our DFT code, 22 runs (154 to 155 atoms): 64 to 1,007 s each on 4 vCPUs (AMD EPYC, Intel Xeon).", "relaxations with a learned potential, and not DFT, 2 runs (154 atoms): 8 s each on one shared H100.", "r²SCAN relaxation and single point, in our DFT code, 3 runs (154 to 155 atoms): 208 to 215 s each on 8 vCPUs (AMD EPYC).", "single points in HSE06, DD-PBE0, HISS, with the search for lower states, in our DFT code, 3 runs (154 to 155 atoms): 37 to 49 s each on one H100.", "HSE06 relaxation and single point, in our DFT code, 3 runs (154 to 155 atoms): 21 to 22 s each on one H100.", "the molecule O₂ in each method, in our DFT code (2 atoms): 59 s on one H200.", "r²SCAN force constants by finite differences, in our DFT code (155 atoms): 461 s on 8 vCPUs (Intel Xeon).", "single points in r²SCAN, HSE06, DD-PBE0, HISS, with the search for lower states, in our DFT code (155 atoms): 106 s on one H100.", "single points in HSE06, with the search for lower states, in our DFT code (155 atoms): 34 s on one H100."]}